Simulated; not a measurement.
{"formula": "K2Lu(CO3)(PO4)", "space_group": "P2_1/m", "property": "orbital make-up of the electronic states", "method": {"name": "r²SCAN, with Löwdin's projections of the states", "program": "our DFT code", "known_error": "In our tests on 61 crystals, our DFT code and VASP agreed within 0.05 eV on a centre and 1 point on a share nine times in ten, but another choice of orbitals often changes a share by 10 to 60% of itself, and typically moves a centre by 0.1 eV, or by 0.3 for an early metal's d and 0.7 for a metal's p."}, "notes": ["Our DFT code projects the states on free atoms' orbitals, made orthogonal by Löwdin's method, and our own script averages over energy, so counts and shares are approximate.", "A shell's centre is the mean energy of the middle 80% of its filled states, over all its element's atoms, and its marks are the means around their 10% and 90% points. Its count includes its share of the bonds, so a formally empty shell has one too.", "What a shell has below the lowest energy that is counted, as in the 2s bands of N, O and F, is left out, so its count can be short.", "Energies are from the valence-band top, and states are counted down to −12 eV, or −17 for K 3p. A shell may have gaps between its marks, so its centre is a mean and needn't be a level. Weight in a distant band can pull a mark far out, and the centre too.", "The shares of the highest filled and the lowest empty state are means over any states that are degenerate with them. Those within 0.3 eV can differ, since a flatter band nearby can outweigh that state.", "The d shell of Lu is wide enough to take in part of the neighbours' states, so its weight in the filled states can be too high.", "r²SCAN puts Lu's filled 4f levels too high, so their centre is too shallow, and their share of the highest filled states can be too high.", "These states are calculated without spin–orbit coupling, which would split Lu 4f.", "The remaining notes are on the crystal's structure and ground state.", "The gap in r²SCAN is typically 20 to 30% too narrow, by our tests."], "caution": "Some of these results are doubtful; see the notes after them.", "structure": {"cell": {"a": 5.648, "b": 6.985, "c": 9.956, "beta": 89.86}, "sites": [["K", "4f", 0.2552, 0.0196, 0.219], ["Lu", "2e", 0.2075, 0.25, 0.6255], ["C", "2e", 0.2597, 0.25, 0.8937], ["P", "2e", 0.715, 0.25, 0.4343], ["O", "2e", 0.0513, 0.25, 0.838], ["O", "2e", 0.2927, 0.25, 0.0172], ["O", "2e", 0.436, 0.25, 0.8068], ["O", "2e", 0.4413, 0.25, 0.4504], ["O", "2e", 0.8307, 0.25, 0.5754], ["O", "4f", 0.2078, 0.5683, 0.6413]], "relaxed_in": "r²SCAN", "starting_structure": "a calculated one from the Materials Project"}, "values": {"filled_shells": {"K 3p": {"electrons_per_atom": 6.0, "centre_eV": -11.66, "lower_mark_eV": -12.0, "upper_mark_eV": -11.5}, "Lu 5d": {"electrons_per_atom": 1.2, "centre_eV": -3.73, "lower_mark_eV": -6.8, "upper_mark_eV": -1.1}, "Lu 4f": {"electrons_per_atom": 14.0, "centre_eV": -2.17, "lower_mark_eV": -2.5, "upper_mark_eV": -1.8}, "C 2p": {"electrons_per_atom": 1.4, "centre_eV": -5.48, "lower_mark_eV": -5.9, "upper_mark_eV": -5.0}, "P 3p": {"electrons_per_atom": 1.1, "centre_eV": -5.32, "lower_mark_eV": -5.8, "upper_mark_eV": -3.3}, "O 2p": {"electrons_per_atom": 4.9, "centre_eV": -2.85, "lower_mark_eV": -6.3, "upper_mark_eV": -0.7}}, "shares_within_0.3_eV_of_the_valence_band_top_percent": {"O 2p": 93, "Lu 4f": 3, "Lu 5d": 2, "the rest": 2}, "shares_within_0.3_eV_of_the_conduction_band_bottom_percent": {"O 2p": 2, "Lu 5d": 1, "the rest": 97}, "shares_of_the_highest_filled_state_percent": {"O 2p": 94, "Lu 4f": 3, "Lu 5d": 1, "the rest": 2}, "shares_of_the_lowest_empty_state_percent": {"Lu 5d": 1, "the rest": 99}}, "ground_state": {"method": "r²SCAN", "program": "our DFT code", "energy_above_hull_meV_per_atom": 42, "magnetic_order": "none"}, "notes_on_the_results": {"notes": ["The highest energy at which K 3p holds most of the states is −11.40 eV, and the next band begins 3.15 eV above that.", "The rest of the states lies in shells that aren't named, such as most elements' outer s, or in no orbital, as between the atoms. At the conduction-band bottom it is so large that the named shells are a poor description. Most metals' empty p shells aren't projected on, so their neighbours' counts and shares take in part of that weight."]}, "run_times": {"this_property": ["Our DFT code, r²SCAN single point with density of states (24 atoms, 60 k-points, 480-point k-mesh for the density of states): 90 s on 16 vCPUs (Intel Xeon)."]}}